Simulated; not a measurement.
{"formula": "CuZr2S4", "space_group": "Fd-3m", "property": "surface energy and work function", "of": {"face": "(1 0 0)", "terminations": ["Cu, with Zr2S4 at 1.30 Å beneath it as cut", "Zr2S4, with Cu at 1.30 Å beneath it as cut"]}, "method": {"name": "r²SCAN on a slab", "program": "dft", "known_error": "In our r²SCAN tests, work functions were 0.2 eV too low on average and up to 0.7 (37 faces of 16 crystals), and five elements' mean surface energies within 21% of measurement; compounds' are untested."}, "notes": ["The surface stress is rough: in our test on one face of a metal, it went from 0.8 to 1.9 N/m with the mesh and the thickness.", "The cut breaks 7.4 Zr–S (2.59 Å) and 3.7 Cu–S (2.28 Å) bonds per nm², for the two new faces together.", "The slab's two sides differ, so its energy and stress are their means, and any pair of numbers is in the order of the terminations.", "The slab is bare and stoichiometric. A learned potential (PET-OMat) chose its cut and starting positions, from which r²SCAN relaxed it, with its middle held. A reconstruction may have been missed, and no other thickness was tried."], "caution": "Some of these results are doubtful; see the notes after them.", "values": {"mean_surface_energy_J_per_m2": 0.67, "work_function_eV": [4.11, 4.34], "mean_tensile_surface_stress_averaged_over_directions_N_per_m": 0.1, "outer_atoms_move_out_from_slab_middle_A": [{"Cu": -1.77}, {"S": {"least": 0.02, "greatest": 0.16}, "Zr": -0.16}]}, "structure": {"origin_choice": 2, "cell": {"a": 10.405}, "sites": [["Cu", "8a", 0.125, 0.125, 0.125], ["Zr", "16d", 0.5, 0.5, 0.5], ["S", "32e", 0.2514, 0.2514, 0.2514]], "relaxed_in": "r²SCAN", "starting_structure": "a calculated one from the Materials Project", "slab": {"atoms": 28, "thickness_A": 10.4, "surface_cell": {"a": 7.36, "b": 7.36, "gamma": 90.0}}}, "ground_state": {"method": "r²SCAN", "program": "dft", "energy_above_hull_meV_per_atom": 0, "magnetic_order": "none"}, "notes_on_the_results": {"notes": ["Relaxing moves Cu atoms by up to 1.8 Å, so the values are of a face that has rearranged, and may no longer end as it was cut.", "Another cut of this face gives 0.65 J/m², as the mean of its two sides."]}, "run_times": {"this_property": ["The learned potential PET-OMat, first guess at the structure, which DFT may not use (14 atoms): 11 s on 4 vCPUs (AMD EPYC).", "The learned potential PET-OMat, screening and relaxations of candidate slabs, 3 runs (at most 112 atoms): from 86 s (1 face) to 6.1 min (8 faces) on 16 vCPUs (AMD EPYC), summing to 9.5 min.", "r²SCAN relaxation in a fixed cell, 7 runs (cell with vacuum): from 25 s (28 atoms, 25 k-points, 5 steps) to 92 s (42 atoms, 20 k-points, 7 steps) on 16 vCPUs (AMD EPYC), summing to 7.3 min.", "r²SCAN single point, 10 runs: from 26 s (28 atoms, 64 k-points, cell with vacuum) to 2.4 min (28 atoms, 440 k-points) on 16 vCPUs (AMD EPYC), summing to 11 min.", "r²SCAN single point, 2 runs (14 atoms): 73 s (704 k-points) and 86 s (832 k-points) on 4 vCPUs (AMD EPYC).", "Together these used 7.6 vCPU-hours.", "These runs were for 7 cuts of its faces together."]}}